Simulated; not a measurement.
{"material": "amorphous Al₆₄Y₃₆ oxide", "family": "silicate glasses and oxynitrides", "design": {"base": "Al", "second": "Y", "second_percent": 36, "third": null, "third_percent": 0, "fourth": null, "fourth_percent": 0, "nitrogen": 0}, "nominal_atomic_percent": {"Al": 25.6, "O": 60.0, "Y": 14.4}, "method": "The learned potential PET-MAD-S 1.6 cooled 6 melts of about 100 atoms (starting temperature 3400 to 4100 K) at 76 to 91 K/ps, with its pressure corrected to DFT's, to 45% of their starting temperature, and then to 300 K in a few ps. r²SCAN+rVV10 then relaxed each glass's atoms and volume at 0 K. Springs kept the hot anions from pairing. So fast a quench leaves more disorder than a real glass has, and the composition may really crystallise or unmix. VASP then calculated the cells in r²SCAN+rVV10 at one k-point, without spin. A learned potential proposes how the ions follow a strain or a field, and directions in which it slides are pinned. That can leave one cell's modulus a fifth too high. The moduli are Voigt's averages, an upper bound. Neighbours are counted within 1.32 times the cation's usual distance to its three nearest anions, and their means are over the cations. The mean bond length averages each kind of bond's median. The formation energy is from the elements' crystals and molecules, with no correction. The electrons' responses are plain r²SCAN's. The spectrum is of independent electrons on a finer mesh, with the empty bands raised by HSE06's shift. Tauc's line is fitted where α is 30,000 to 200,000 per cm, and no gap is given where it ends well below the cells' lowest transitions. The index is at 633 nm, from ε∞ in a finite field, with that spectrum's dispersion.", "check_against_measurements": {"summary": "Against measurements on dense films and bulk glasses of oxides and oxynitrides, this method's mean error, and its root-mean-square error in a change, were: density 1% low and 5% (45 cases); Young's modulus 18% low and 21% (29 cases); index 1% high and 3% (34 cases); dielectric constant κ 3% low and 37% (76 cases); Tauc gap 13% low and 23% (31 cases, and 1 with no value). Over amorphous materials of all sorts, they were 1% high and 2% for 50 bond lengths, and 1% high and 13% for 53 coordination numbers. No formation energy or thermal conductivity was compared.", "properties": {"density": {"bar": "met", "least_change_taken_as_resolved": "12%"}, "Young's modulus": {"bar": "missed, with an error in a change of 21% (23% among films), against a bar of 11% and 64% for predicting no change", "least_change_taken_as_resolved": "26%"}, "refractive index": {"bar": "missed, with an error in a change of 4.1% among films, against a bar of 3.5% and 19% for predicting no change", "least_change_taken_as_resolved": "7%"}, "dielectric constant κ": {"bar": "missed, with an error in a change of 37% (45% among films), against a bar of 15% and 90% for predicting no change", "least_change_taken_as_resolved": "45%"}, "Tauc gap": {"bar": "missed, with an error in a change of 23%, against a bar of 9% and 39% for predicting no change", "least_change_taken_as_resolved": "26%"}, "mean bond length": {"bar": "missed, with an error in a change of 2.7% among films, against a bar of 2% and 22% for predicting no change", "least_change_taken_as_resolved": "4%"}, "mean coordination number": {"bar": "missed, with an error in a change of 13% (15% among films), against a bar of 10% and 69% for predicting no change", "least_change_taken_as_resolved": "17%"}}}, "density_g_per_cm3": {"mean": 3.961, "standard_error": 0.024, "cells": 6}, "youngs_modulus_gpa": {"mean": 121.603, "standard_error": 2.234, "cells": 6}, "refractive_index": {"mean": 1.793, "standard_error": 0.006, "cells": 4}, "static_dielectric_constant": {"mean": 12.889, "standard_error": 0.997, "cells": 4}, "tauc_gap_ev": {"mean": 5.731, "standard_error": 0.054, "cells": 4}, "mean_coordination": {"mean": 5.129, "standard_error": 0.051, "cells": 6}, "mean_bond_length_angstrom": {"mean": 2.026, "standard_error": 0.002, "cells": 6}, "formation_energy_ev_per_atom": {"mean": -3.458, "standard_error": 0.004, "cells": 6}, "neighbours": {"Al": {"O": {"number": 4.39, "median_distance_angstrom": 1.788}}, "O": {"Al": {"number": 1.878, "median_distance_angstrom": 1.788}, "Y": {"number": 1.542, "median_distance_angstrom": 2.315}}, "Y": {"O": {"number": 6.453, "median_distance_angstrom": 2.315}}}, "spectrum": {"note": "Near and below the gap it includes the defect states that so fast a quench leaves.", "photon_energy_ev": [4.7, 5.2, 5.7, 6.2, 6.7, 7.2, 7.7, 8.2, 8.7], "epsilon_2": [0.0, 0.003, 0.054, 0.179, 0.389, 0.872, 1.561, 2.28, 2.964]}, "notes_on_the_results": {"remarks": ["HSE06's highest filled and lowest empty levels at Γ, which may be a defect's, lie 4.81, 5.28, 5.23, 5.02 eV apart in the cells. It puts the six levels on each side of the gap 1.13 eV further apart, on average, than r²SCAN does.", "Tauc's line is fitted to the cells' mean r²SCAN spectrum of independent electrons, raised by that much, where α is 30,000 to 200,000 cm⁻¹. α first reaches 10,000 cm⁻¹ at 5.80 eV and 100,000 cm⁻¹ at 7.00 eV.", "The cells' own indices are 1.786, 1.811, 1.783, 1.791, and those cells' mean density is 3.962 g/cm³."]}, "run_times": ["melt and quench on the learned potential PET-MAD-S 1.6 (with VASP's single points, to correct its pressure), 6 runs (100 atoms): 6,286 to 6,564 s each on 4 vCPUs (AMD EPYC).", "r²SCAN+rVV10 relaxation in VASP, 6 runs (100 atoms): 388 to 1,142 s each on 16 vCPUs (AMD EPYC).", "r²SCAN response to a field in VASP, 4 runs (100 atoms): 1,423 to 3,495 s each on 16 vCPUs (AMD EPYC).", "r²SCAN+rVV10 force constants in VASP, 4 runs (100 atoms): 542 to 680 s each on 16 vCPUs (AMD EPYC).", "r²SCAN+rVV10 elastic constants in VASP, 6 runs (100 atoms): 676 to 1,004 s each on 16 vCPUs (AMD EPYC, Intel Xeon).", "HSE06 levels in VASP, 4 runs (100 atoms): 128 to 285 s each on 16 vCPUs (AMD EPYC, Intel Xeon).", "r²SCAN optical spectrum in VASP, 4 runs (100 atoms): 682 to 704 s each on 16 vCPUs (AMD EPYC)."]}